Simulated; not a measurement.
{"formula": "Mg6Ag2Zn", "space_group": "Immm", "property": "orbital make-up of the electronic states", "method": {"name": "r²SCAN, with Löwdin's projections of the states", "program": "our DFT code", "known_error": "In our tests on 61 crystals, our DFT code and VASP agreed within 0.05 eV on a centre and 1 point on a share nine times in ten, but another choice of orbitals often changes a share by 10 to 60% of itself, and typically moves a centre by 0.1 eV, or by 0.3 for an early metal's d and 0.7 for a metal's p."}, "notes": ["Our DFT code projects the states on free atoms' orbitals, made orthogonal by Löwdin's method, and our own script averages over energy, so counts and shares are approximate.", "A shell's centre is the mean energy of the middle 80% of its filled states, over all its element's atoms, and its marks are the means around their 10% and 90% points. Its count includes its share of the bonds, so a formally empty shell has one too.", "In our tests against measurement (in arXiv:1505.05245 and arXiv:2007.11150), r²SCAN put the d states of Zn and Cd 1.6 to 3.2 eV too high.", "Energies are from the Fermi level, and states are counted down to −12 eV, or −17 for Zn 3d. A shell may have gaps between its marks, so its centre is a mean and needn't be a level. Weight in a distant band can pull a mark far out, and the centre too.", "Densities of states are of both spins, and are converged to about 5%, except beside narrow peaks and in dips. Those at the Fermi level are averaged over about 0.1 eV, so beside a steep edge they take in its tail."], "caution": "Some of these results are doubtful; see the notes after them.", "values": {"filled_shells": {"Ag 4d": {"electrons_per_atom": 9.9, "centre_eV": -5.68, "lower_mark_eV": -6.2, "upper_mark_eV": -5.0}, "Zn 3d": {"electrons_per_atom": 10.0, "centre_eV": -7.55, "lower_mark_eV": -7.7, "upper_mark_eV": -7.5}}, "states_at_the_fermi_level_per_eV_per_atom": 0.29, "mean_states_per_eV_per_atom_in_ranges_from_the_fermi_level": {"−1.5 to 0 eV": 0.34, "−0.3 to 0 eV": 0.3, "0 to 0.3 eV": 0.31, "0 to 1.5 eV": 0.32}, "shares_at_the_fermi_level_percent": {"Ag 4d": 2, "the rest": 98}, "states_at_the_fermi_level_per_eV_per_atom_of_its_element": {"Ag 4d": 0.023, "Zn 3d": 0.004}}, "structure": {"cell": {"a": 8.454, "b": 9.068, "c": 9.471}, "sites": [["Mg", "8l", 0, 0.218, 0.1653], ["Mg", "8m", 0.3124, 0, 0.253], ["Mg", "8n", 0.3172, 0.2814, 0], ["Ag", "4e", 0.1682, 0, 0], ["Ag", "4i", 0, 0, 0.3555], ["Zn", "2b", 0, 0.5, 0.5], ["Zn", "2d", 0.5, 0, 0.5]], "relaxed_in": "r²SCAN", "starting_structure": "a guess, made by putting other elements into a known structure and scaling its cell"}, "ground_state": {"method": "r²SCAN", "program": "our DFT code", "energy_above_hull_meV_per_atom": 54, "magnetic_order": "none"}, "notes_on_the_results": {"notes": ["Within 1.5 eV of the Fermi level the density of states, per eV and atom and averaged over about 0.1 eV, is highest (0.40) at −0.70 eV. Within 1.5 eV of the Fermi level it is lowest (0.28) at −0.30 eV.", "The rest of the states lies in shells that aren't named, such as most elements' outer s, or in no orbital, as between the atoms. At the Fermi level it is so large that the named shells are a poor description. Most metals' empty p shells aren't projected on, so their neighbours' counts and shares take in part of that weight."]}, "run_times": {"this_property": ["Our DFT code, r²SCAN single point with density of states (18 atoms, 6×6×6 k-mesh, 11×11×11 k-mesh for the density of states): 1.7 min on 16 vCPUs (Intel Xeon)."]}}